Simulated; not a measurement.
{"formula": "ThPuO4", "space_group": "R-3m", "property": "magnetic ground state among collinear orders", "method": {"name": "r²SCAN", "program": "dft", "known_error": "On compounds of Ce, Yb and the actinides in our tests, it told rightly whether a magnet has a net moment or is an antiferromagnet in 29 of 41, and gave moments to 30 of 43 that have no magnetic order."}, "notes": ["The moments are spins alone, and a site's is that within a sphere whose radius is about 0.4 of its atom's shortest bond.", "The values with spin–orbit coupling rest on a further run, with no atom moved and the spins started along c. All the others leave it out. A small change in an actinide's spin doesn't show that the coupling matters little.", "A partly filled 5f shell has several states in r²SCAN, and a calculation can end in one that is up to 0.1 eV per atom above the lowest, with another gap and another ranking of the magnetic orders.", "The moments on plutonium are the spins alone, without the orbital moment, which opposes the spin and is usually as large or larger. The real moments on plutonium, and their order, may be quite different, or they may vanish.", "The fillings of the 5f orbitals in these states weren't compared, so some of the difference between them may not be a coupling of the spins.", "r²SCAN puts the filled 5f levels of plutonium too high and the empty ones too low, so the real gap may be much wider than r²SCAN's, as it was by 1.5 to 2 eV in our tests of three dioxides.", "With spin–orbit coupling a gap in r²SCAN is usually too narrow, so it needn't be nearer the real one than the gap without."], "caution": "Some of these results are doubtful; see the notes after them.", "values": {"magnetic_order": "ferromagnetic", "kind_of_order_is_decided_in_this_method": false, "net_moment_μB_per_formula_unit": 4.0, "magnetisation_T": 0.56, "site_moments_μB": {"Pu": 3.67}, "with_spin_orbit": {"sizes_of_spin_moments_μB": {"Pu": 3.51}, "net_spin_moment_μB_per_formula_unit": 3.86}, "without_it_on_the_same_k_points": {"sizes_of_spin_moments_μB": {"Pu": 3.67}, "net_spin_moment_μB_per_formula_unit": 4.0}, "list_of_orders_from_another_structure_or_filling": [{"order": "spins opposed in none of the Pu–Pu pairs at 3.83 Å, all at 3.89 Å and 1/3 at 6.81 Å", "energy_meV_per_magnetic_atom": -8.3}, {"order": "spins opposed in none of the Pu–Pu pairs at 3.83 Å, all at 3.89 Å and 2/3 at 6.81 Å", "energy_meV_per_magnetic_atom": -8.2}, {"order": "parallel spins", "energy_meV_per_magnetic_atom": 0}, {"order": "spins opposed in none of the Pu–Pu pairs at 3.83 Å, none at 3.89 Å and all at 6.81 Å", "energy_meV_per_magnetic_atom": 16.8}, {"order": "spins opposed in all of the Pu–Pu pairs at 3.83 Å, half at 3.89 Å and 2/3 at 6.81 Å", "energy_meV_per_magnetic_atom": 51}]}, "structure": {"cell": {"a": 3.871, "c": 19.294}, "sites": [["Th", "3a", 0, 0, 0], ["Pu", "3b", 0, 0, 0.5], ["O", "6c", 0, 0, 0.1275], ["O", "6c", 0, 0, 0.3772]], "relaxed_in": "r²SCAN", "starting_structure": "a calculated one from the Alexandria database"}, "ground_state": {"method": "r²SCAN", "program": "dft", "energy_above_hull_meV_per_atom": 16}, "notes_on_the_results": {"notes": ["Opposed spins lay about as low or lower in the rougher runs, and that order may not have been relaxed in the structure by which parallel spins then gained, so the kind of order isn't decided.", "By their coarse meshes of k-points, the list's energies can be several meV off.", "The runs in the list of orders had another structure, spin state or filling of the orbitals than the ground state, so their energies don't measure the coupling of its spins.", "This is the lowest state found from 15 collinear starts. The list's distances and energies, per Pu, are from rougher runs with fewer k-points, on one structure close to the final one. With the full k-points, the best other state (spins opposed in all of the pairs at 3.83 Å, half at 3.89 Å and 1/3 at 6.81 Å) lies 43 meV per Pu higher. Its orbitals stay ordered only under a strain of 1.5%, more than they cause, so that was kept, and its energy is a little above its minimum.", "Parallel spins gain 254 meV per Pu on leaving the crystal's symmetry, under which the electrons share a degenerate level's orbitals equally. That comes from filling some of those orbitals rather than others, together with the distortion, and mostly from the filling if the atoms hardly move.", "Spin–orbit coupling, which the search of orders leaves out, splits an f shell's levels by itself, so the real crystal may gain nothing by distorting.", "A distortion to a lower symmetry strains the crystal by up to 1.1%, which is averaged out in the structure that is given. Before that averaging, Pu has 8 O (4 at 2.35, 2 at 2.37 and 2 at 2.38 Å)."]}}